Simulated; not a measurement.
{"formula": "Lu2TiO5", "space_group": "Cmcm", "property": "Seebeck coefficient against doping and temperature", "of": {"carriers": "electrons"}, "method": {"name": "Boltzmann equation at a constant relaxation time, on HSE06's bands with spin–orbit coupling, as our own script fitted them to its levels and r²SCAN's", "program": "The DFT code and BoltzTraP2 26.3.1", "known_error": "In our only tests with gaps over 1 eV in r²SCAN, on three oxides and TiCoSb, whose gaps reach 2.2 eV, it fell short of all 14 measured coefficients, typically by a third."}, "notes": ["BoltzTraP2 interpolated the bands from 167 k-points that symmetry leaves distinct, and misses further points near the edges by about 3 meV.", "Each mass is that of one parabolic band with as many electrons and the same conductivity or Seebeck coefficient.", "The values without an axis are for grains of all orientations side by side.", "While one sign of carrier conducts, the coefficient depends on how the relaxation time changes with energy, and not on its length. The second set of values has scattering in proportion to the density of states, which in doped crystals missed measurements by more, nearly always falling short, and sometimes had the wrong sign.", "Doping only moves the Fermi level in the static crystal's bands, which is crude at 10²¹ per cm³. Phonon drag and polarons are left out, and whether the crystal can be so doped or so heated isn't calculated.", "The remaining notes are on the crystal's structure and ground state.", "In a wide-gap oxide of Ti, V, Nb, Ta, Mo or W, the gap in r²SCAN is typically 0 to 15% below the measured edge of absorption, by our tests."], "caution": "Some of these results are doubtful; see the notes after them.", "structure": {"cell": {"a": 4.001, "b": 10.754, "c": 10.31}, "sites": [["Lu", "8f", 0, 0.1428, 0.0691], ["Ti", "4c", 0, 0.8278, 0.25], ["O", "4c", 0, 0.2734, 0.25], ["O", "8f", 0, 0.0501, 0.6226], ["O", "8f", 0, 0.292, 0.5904]], "relaxed_in": "r²SCAN", "starting_structure": "a calculated one from the Materials Project"}, "values": {"net_doping_per_cm3": [1e+18, 1e+19, 1e+20, 1e+21], "seebeck_coefficient_microvolt_per_K": {"300 K": [-796, -597, -399, -204], "600 K": [-836, -638, -439, -239], "900 K": [-856, -658, -460, -259]}, "seebeck_coefficient_with_scattering_by_density_of_states_microvolt_per_K": {"300 K": [-755, -557, -361, -184], "600 K": [-823, -625, -426, -228], "900 K": [-850, -652, -453, -254]}, "seebeck_coefficient_by_axis_microvolt_per_K": {"a": {"300 K": [-815, -617, -419, -224], "600 K": [-849, -651, -452, -251], "900 K": [-866, -668, -469, -268]}, "b": {"300 K": [-784, -586, -388, -190], "600 K": [-821, -622, -424, -222], "900 K": [-839, -641, -442, -242]}, "c": {"300 K": [-769, -571, -373, -175], "600 K": [-814, -616, -417, -217], "900 K": [-839, -641, -442, -242]}}, "conductivity_over_relaxation_time_1e18_per_ohm_m_s": {"300 K": [0.006, 0.06, 0.59, 5.8], "600 K": [0.0049, 0.049, 0.49, 4.7], "900 K": [0.0039, 0.039, 0.39, 3.7]}, "conductivity_over_relaxation_time_by_axis_1e18_per_ohm_m_s": {"a": {"300 K": [0.0096, 0.096, 0.96, 9.7], "600 K": [0.009, 0.09, 0.9, 8.9], "900 K": [0.0075, 0.075, 0.75, 7.3]}, "b": {"300 K": [0.0022, 0.022, 0.22, 2.1], "600 K": [0.0016, 0.016, 0.16, 1.5], "900 K": [0.0012, 0.012, 0.12, 1.1]}, "c": {"300 K": [0.0061, 0.061, 0.61, 5.6], "600 K": [0.0041, 0.041, 0.4, 3.8], "900 K": [0.0029, 0.029, 0.29, 2.8]}}, "fermi_level_above_the_conduction_band_bottom_eV": {"300 K": [-0.18, -0.12, -0.06, 0.01], "600 K": [-0.4, -0.29, -0.17, -0.04], "900 K": [-0.65, -0.47, -0.29, -0.1]}, "conductivity_mass_in_electron_masses": {"300 K": [4.7, 4.7, 4.8, 4.9], "600 K": [5.8, 5.8, 5.8, 6.0], "900 K": [7.3, 7.3, 7.3, 7.6]}, "seebeck_mass_in_electron_masses": {"300 K": [10, 10, 10, 10], "600 K": [7.1, 7.1, 7.1, 6.7], "900 K": [5.5, 5.5, 5.5, 5.3]}, "highest_power_factor_over_relaxation_time_1e10_W_per_m_K2_s": {"300 K": 24, "600 K": 27, "900 K": 25}, "doping_at_that_power_factor_per_cm3": {"300 K": 1e+21, "600 K": 1e+21, "900 K": 1e+21}, "seebeck_coefficient_at_that_power_factor_microvolt_per_K": {"300 K": -204, "600 K": -239, "900 K": -259}, "gap_of_these_bands_eV": 4.78}, "ground_state": {"method": "r²SCAN", "program": "dft", "energy_above_hull_meV_per_atom": 64, "magnetic_order": "none"}, "notes_on_the_results": {"notes": ["The bands are r²SCAN's, corrected by a fit to HSE06's own levels at 53 k-points. Near the edges the fit misses a point that is left out of it by about 15 meV, on average.", "The bands have a gap of 4.78 eV, against a gap of 3.23 eV in r²SCAN with spin–orbit coupling.", "Within 0.3 eV of their bottom, the conduction bands have minima at a point near k = (0.35, 1, 0) (2 valleys), at Γ (one valley, 0.01 eV higher), at the zone-boundary point k = (0, 0, 0.5) (one valley, 0.03 eV higher), at a point near k = (0.33, 1, 0.5) (2 valleys, 0.13 eV higher) and further off at other points. Here k is in the reciprocal axes of the conventional cell. Near the valence band's top the fit misses one of HSE06's own levels by 75 meV. Near the conduction band's bottom the fit misses one of HSE06's own levels by 34 meV, so a valley there may be only the fit's, and the electrons' masses and coefficients may be well off. Valleys with a barrier of under 15 meV between them count as one.", "The highest power factor is sought among the dopings of 10¹⁷ to 10²¹ per cm³ that give the coefficient the carriers' own sign, and leave the Fermi level within 0.5 eV of the gap. At 300, 600 and 900 K it is still rising at one of those limits.", "The remaining notes are on the crystal's structure and ground state.", "The crystal lies 64 meV per atom above another structure of this formula, one from the Materials Project in space group Pnma."]}, "run_times": {"this_property": ["r²SCAN+SOC single point with band energies, 5 runs (16 atoms, 48 k-points): from 21 s (bands at 57 k-points) to 43 s (bands at 55 k-points) on 16 vCPUs, summing to 2.6 min.", "Gaussian-process model of a hybrid's correction to the bands, 4 runs: 1 to 3 s each on 4 vCPUs (AMD EPYC), summing to 8 s.", "HSE06+SOC single point with band energies, 6 runs (16 atoms, 24 k-points, light settings): from 75 s (bands at 6 k-points) to 2.5 min (bands at 9 k-points) on 32 vCPUs, summing to 12 min.", "BoltzTraP2, band interpolation and Boltzmann transport (16 atoms, 17 bands, 167 irreducible k-points): 7 s on 4 vCPUs (AMD EPYC).", "BoltzTraP2, band interpolation and search for valleys (16 atoms, 17 bands, 167 irreducible k-points): 3 s on 4 vCPUs (AMD EPYC).", "Together these used 7.0 vCPU-hours."]}}